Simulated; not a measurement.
{"property": "binding energies and charge levels of a defect pair", "host": "4H-SiC", "formula": "SiC", "space_group": "P6_3mc", "defect": "N on a site of C next to Sc on a site of Si", "symbol": "N_C–Sc_Si", "method": "The defects' values and the gaps are calculated by DFT, and not measured. The main ones are the hybrid HSE06's, with r²SCAN's beside them where those were obtained. The program is the DFT code, a plane-wave PAW code, at 420 eV, with one mean-value k-point in each supercell. In every functional the cell is held at r²SCAN's lattice, and the host's sites and the distances between them are r²SCAN's. At each charge r²SCAN relaxed many starts in the small cell (sites, bonds made or broken, spins and random moves), and the best of those in the main cell. HSE06 then relaxed the best few at the charges that might be stable, with further starts where a carrier might settle on one atom. In the main cell the lowest states' energies add r²SCAN's change from that k-point to a 2×2×2 mesh. Charged cells have Kumagai and Oba's correction (Phys. Rev. B 89, 195205), by our own code, with the static permittivity. Band edges are the perfect crystal's in the same functional, a hybrid's from a coarse mesh plus r²SCAN's change to a fine one, and they aren't shifted to the measured gap. As a check of the size, r²SCAN's lowest structures were relaxed again in the large cell. There is no spin–orbit coupling, dispersion term or vibrational energy. Each run's spin is collinear and fixed. Open shells with no net spin were tried only on dangling bonds in a covalent crystal, or where some moments had turned over by themselves. Holes on separate anions were mostly tried only with parallel spins, so their net spin is undecided.", "known_error": "Against 60 measured levels of pairs, most of them in Si and none a deep one in an oxide, this method's HSE06 missed by 0.09 eV on average and by at most 0.42, so close levels or spins may be in the wrong order, and 14 of the 60 came out metastable or at or beyond a band's edge. Against 18 measured binding energies HSE06 missed by 0.21 eV on average and by at most 0.74, nearly always binding too strongly. Other functionals' values weren't checked against measurements. Levels in wide-gap oxides and nitrides are probably less sure, since they move with the share of exact exchange. The large cell moved about 95% of r²SCAN's levels and bindings by 0.09 eV or less, though it tends to move a layered host's further. Searching 61 defects again, with three times the random moves, found a lower state in HSE06 for 5 of them, by 0.2 to 0.5 eV, and at 7 of 183 stable charges.", "definitions": "The two parts are nearest neighbours of their kinds of site, and an interstitial lies beside its partner or on an atom beside it. A binding energy is the separate parts' energy less the pair's, so it's positive where they attract. At a fixed charge the parts share it in the cheapest way that their counted states allow, which may leave a hole (h⁺) or an electron (e⁻) to the crystal. At a given Fermi level each has its own stable charge, and electrons come and go at that level. A neutral defect is the lowest of its neutral state and its charged ones with their carriers given to the crystal, at the band's edge or self-trapped. Each charge has the lowest sites, shape and spin that were found for it, so a level may join states on unlike sites. Levels are thermodynamic. Stable charges, structures and unlabelled values are HSE06's. A level at or just beyond an edge is of a localised state, and may lie inside the real gap, above all where HSE06's is too narrow. Another functional's values are for the same charges, from its own valence band, and may lie outside its own gap. They're left out where no such state was obtained in it, or its lowest isn't counted. A state isn't counted if a carrier has over 30% of its weight spread on the far half of the atoms, so shallow, hydrogen-like levels are missing, and such a donor or acceptor shows as charged across the gap. Nor is one in which the host breaks down at an extreme charge, by joining its anions with more holes than the parts bring or by further atoms leaving their sites, though most that have a milder charge's shape do count, as do most pairs with v_O at +2. Such states weren't searched in full. A state's energy is its cell's less the perfect cell's, with its electrons exchanged at the valence band's top and no reservoir for its atoms. Its nearest atoms are in Å from its middle. An atom's moment is the spin in its share of the cell, which can be a neighbour's dangling bond's. A small v is a vacancy.", "notes_with_values_in_HSE06_unless_they_name_another_method": ["Some of these results are doubtful; see the notes after them."], "band_gap_eV": {"HSE06": 3.14, "r2SCAN": 2.6}, "binding_energies": {"at_fixed_charge": [{"reaction": "N_C(+1) + Sc_Si(-1) → N_C–Sc_Si(0)", "binding_eV": {"HSE06": 1.46, "r2SCAN": 1.44, "r2SCAN_in_the_large_cell": 1.43}}], "by_fermi_level_in_HSE06": [{"fermi_level": "the valence band's top", "reaction": "N_C(+1) + Sc_Si(0) + e⁻ → N_C–Sc_Si(0)", "binding_eV": {"HSE06": 0.99}}, {"fermi_level": "mid-gap", "reaction": "N_C(+1) + Sc_Si(-1) → N_C–Sc_Si(0)", "binding_eV": {"HSE06": 1.46}}, {"fermi_level": "the conduction band's bottom", "reaction": "N_C(+1) + Sc_Si(-1) → N_C–Sc_Si(0)", "binding_eV": {"HSE06": 1.46}}], "between_neutral_defects_in_HSE06": {"binding_eV": {"HSE06": 4.13}, "with_their_carriers_in_the_crystal": ["N_C(+1)"]}, "further_apart_in_r2SCAN": {"charge": 0, "about": "Some pairings beyond nearest neighbours, on the nearest pair's kinds of site, each relaxed once at its spin, with no search. A negative energy means that it's bound more strongly.", "pairings": [{"sites_apart_Å": 3.61, "energy_above_the_nearest_pair_eV": {"r2SCAN": 1.09}}]}}, "stable_charges_in_HSE06": [0], "charge_transition_levels": [], "levels_at_or_just_beyond_an_edge_in_HSE06": [{"transition": "(+1/0)", "above_valence_band_eV": {"HSE06": -0.02, "r2SCAN": -0.23}, "below_conduction_band_in_HSE06_eV": 3.16}], "parts_alone": {"N_C": {"stable_charges_in_HSE06": [1], "charge_transition_levels": []}, "Sc_Si": {"stable_charges_in_HSE06": [0, -1], "charge_transition_levels": [{"transition": "(0/-1)", "above_valence_band_eV": {"HSE06": 0.47, "r2SCAN": 0.23, "r2SCAN_in_the_large_cell": 0.2}, "below_conduction_band_in_HSE06_eV": 2.67}], "levels_at_or_just_beyond_an_edge_in_HSE06": [{"transition": "(+1/0)", "above_valence_band_eV": {"HSE06": -0.04, "r2SCAN": -0.22}, "below_conduction_band_in_HSE06_eV": 3.18}]}}, "states": [{"method": "HSE06, with r²SCAN's change to the finer mesh in its energy", "charge": 1, "stable_for_fermi_levels_eV": null, "net_spin_μB": 1, "structure": "One N lies on a 4-fold site of C, with 3 Si at 1.83 to 1.84 Å and 1 Sc at 2.11 Å. One Sc lies on a 4-fold site of Si, with 4 C at 2.08 to 2.89 Å and 1 N at 2.11 Å. Those two atoms are 2.11 Å apart. Its largest moments, in μB, are 0.54 on C and 0.11 on Sc.", "energy_eV": {"HSE06": -1633.17}, "of_which_Kumagai_Oba_correction_eV": 0.236}, {"method": "HSE06, with r²SCAN's change to the finer mesh in its energy", "charge": 0, "stable_for_fermi_levels_eV": [0.0, 3.14], "net_spin_μB": 0, "structure": "One N lies 0.30 Å from a 4-fold site of C, with 3 Si at 1.83 to 1.84 Å and 1 Sc at 2.11 Å. One Sc lies on a 4-fold site of Si, with 3 C at 2.09 to 2.14 Å and 1 N at 2.11 Å. Those two atoms are 2.11 Å apart.", "energy_eV": {"HSE06": -1633.194}, "of_which_Kumagai_Oba_correction_eV": 0, "nearest_atoms": ["N -0.87 0.50 -0.31", "Sc 0.87 -0.50 0.31", "Si -0.67 2.18 0.40", "Si -2.23 -0.50 0.40", "Si -0.69 0.40 -2.13", "C 0.92 -2.51 -0.27", "C 2.64 0.46 -0.27", "C 0.92 -0.53 2.44"], "next_state_found": {"method": "HSE06, with r²SCAN's change to the finer mesh in its energy", "higher_by_eV": {"HSE06": 0.16}, "net_spin_μB": 0, "structure": "One N lies on a 4-fold site of C, with 3 Si at 1.84 Å and 1 Sc at 2.14 Å. One Sc lies on a 4-fold site of Si, with 3 C at 2.09 to 2.10 Å and 1 N at 2.14 Å. Those two atoms are 2.14 Å apart."}}], "search": {"charges_tried": [-2, -1, 0, 1, 2], "r2SCAN_relaxations_in_the_small_cell": 300, "r2SCAN_relaxations_in_the_main_cell": 13, "HSE06_relaxations": 6}, "host_crystal": {"lattice": "relaxed in r²SCAN", "primitive_cell_Å": ["3.0775 0.0000 0.0000", "-1.5388 2.6652 0.0000", "0.0000 0.0000 10.0765"], "atoms_Å": ["Si 0.0000 0.0000 10.0762", "Si 0.0000 0.0000 5.0380", "Si 0.0000 1.7768 2.5194", "Si 1.5388 0.8884 7.5577", "C 0.0000 0.0000 1.8885", "C 0.0000 0.0000 6.9268", "C 0.0000 1.7768 4.4143", "C 1.5388 0.8884 9.4526"], "static_permittivity_in_r2SCAN_xx_yy_zz": [9.7, 9.7, 10.4], "supercells": {"small": {"atoms": 96, "nearest_image_Å": 10.7}, "main": {"atoms": 160, "nearest_image_Å": 12.3, "matrix": [[0, 4, 0], [2, -1, -1], [-5, -2, 0]], "k_point": [0.188, 0.145, 0.25]}, "large": {"atoms": 320, "nearest_image_Å": 15.9}}}, "notes_on_the_results": {"notes_with_values_in_HSE06_unless_they_name_another_method": ["Sc_Si(+1) has another spin within 0.1 eV, so its spin is undecided."]}, "run_times": ["search of many r²SCAN relaxations, four at a time, in the small cell, 9 runs (96 atoms): 527 to 1,506 s each on 16 vCPUs (AMD EPYC).", "r²SCAN relaxation, in the main cell, 15 runs: 26 to 95 s each on 8 vCPUs (AMD EPYC).", "HSE06 band edges, in the primitive cell (8 atoms): 8 s on 32 vCPUs (AMD EPYC).", "r²SCAN band edges, in the primitive cell, 2 runs (8 atoms): 6 to 10 s each on 32 vCPUs (AMD EPYC).", "HSE06 relaxation, in the main cell, 7 runs: 5 to 13 s each on one H100.", "r²SCAN single point, in the main cell on 2×2×2 k-points, 14 runs: 28 to 101 s each on 16 vCPUs (AMD EPYC, Intel Xeon).", "r²SCAN single point, in the main cell, 6 runs: 24 to 55 s each on 8 vCPUs (AMD EPYC, Intel Xeon).", "r²SCAN relaxation, in the large cell: 31 s on 32 vCPUs (AMD EPYC).", "r²SCAN relaxation, in the large cell, 2 runs: 5 to 7 s each on one H100."]}